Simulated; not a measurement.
{"formula": "Rb2LiLuSb2", "space_group": "Ibam", "property": "electric field gradients and quadrupole couplings", "method": {"name": "r²SCAN+rVV10", "program": "dft", "known_error": "In our tests on 74 crystals, 83 quadrupole couplings of various elements lay typically 10% from the measured ones, and within 25% four times in five, though small ones can be far off."}, "notes": ["The gradients are for atoms at rest. Vzz is the tensor's principal value of largest size. A coupling is the size of eQVzz/h, for the isotope's tabulated quadrupole moment Q (Stone, IAEA, INDC(NDS)-0833, 2021).", "Spin–orbit coupling is left out, which can move the gradients at and beside Lu and Sb. In our tests it moved some heavy elements' by next to nothing, and Bi's in Bi₂Se₃ by over half.", "The remaining notes are on the crystal's structure and ground state.", "The gap in r²SCAN+rVV10 is typically 20 to 30% too narrow, by our tests."], "caution": "Some of these results are doubtful; see the notes after them.", "values": {"sites": {"Rb": {"Vzz_1e21_V_per_m2": -0.86, "asymmetry": 0.47, "isotope": "87Rb", "quadrupole_coupling_size_MHz": 2.79, "highest_NQR_line_MHz": 1.44}, "Li": {"Vzz_1e21_V_per_m2": 0.066, "asymmetry": 0.66, "isotope": "7Li", "quadrupole_coupling_size_MHz": 0.064, "highest_NQR_line_MHz": 0.034}, "Lu": {"Vzz_1e21_V_per_m2": 10.8, "asymmetry": 0.87, "isotope": "175Lu", "quadrupole_coupling_size_MHz": 910, "highest_NQR_line_MHz": 179}, "Sb": {"Vzz_1e21_V_per_m2": 10.0, "asymmetry": 0.15, "Vzz_axis": "at 90° to its shortest bond (to Lu)", "isotope": "121Sb", "quadrupole_coupling_size_MHz": 132, "highest_NQR_line_MHz": 39.4}}}, "structure": {"cell": {"a": 7.152, "b": 16.496, "c": 7.215}, "sites": [["Rb", "8j", 0.2216, 0.1774, 0], ["Li", "4a", 0, 0, 0.25], ["Lu", "4b", 0.5, 0, 0.25], ["Sb", "8j", 0.2434, 0.4056, 0]], "relaxed_in": "r²SCAN+rVV10", "starting_structure": "a guess, made by putting other elements into another crystal's structure, and relaxing or resizing it with learned potentials"}, "ground_state": {"method": "r²SCAN+rVV10", "program": "dft", "energy_above_hull_meV_per_atom": 0, "magnetic_order": "none"}, "notes_on_the_results": {"notes": ["By Löwdin's projections, Sb's p orbital along the axis of Vzz holds 1.46 electrons, and the two across it 1.49 each on average. These counts move charge from anions to cations, so they compare only between sites with like neighbours, and to about 0.03 electron. In our tests an imbalance of under 0.2 electron followed the gradient poorly.", "Where the asymmetry is near 1, Vzz's sign and axis say little."]}, "run_times": {"this_property": ["r²SCAN+rVV10 single point with electric field gradients (12 atoms, 120 k-points): 69 s on 4 vCPUs (Intel Xeon).", "r²SCAN+rVV10 single point (12 atoms, 120 k-points): 86 s on 4 vCPUs (Intel Xeon).", "Together these used 10 vCPU-minutes."]}}